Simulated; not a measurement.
{"formula": "Rb2W2O7", "space_group": "P2_1/c", "property": "dielectric response", "method": {"name": "r²SCAN perturbation theory, at 0 K", "program": "dft", "known_error": "In our tests against measurements, in r²SCAN, electronic permittivities under 5, in transition metals' compounds, were typically 10% off (4 crystals), and static ones under 20 were 4% off (85, mostly measured at room temperature)."}, "notes": ["The indices and the reflectance, at normal incidence, hold well below the gap and above the vibrations, and the polarisability is by Clausius and Mossotti's relation. A single permittivity is a mean over directions, and the single index and the reflectance follow from the mean electronic permittivity. The principal indices are listed lowest first, and the birefringence is their spread.", "Tensors have x along a and y in the plane of a and b, and a Born tensor is that of the atom at its site's listed position, with a row for each direction of the field. An element's sites are numbered in the structure's order.", "The listed frequencies are harmonic, at Γ and transverse, with each degenerate set given once. Stability away from Γ wasn't calculated.", "The values leave out spin–orbit coupling.", "The remaining notes are on the crystal's structure and ground state.", "The gap in r²SCAN is typically 20 to 30% too narrow, by our tests."], "caution": "Some of these results are doubtful; see the notes after them.", "values": {"static_permittivity": 13.9, "electronic_permittivity": 3.73, "ionic_permittivity": 10.2, "refractive_index": 1.93, "principal_refractive_indices": [1.789, 1.967, 2.031], "birefringence": 0.242, "reflectance_below_the_gap": 0.101, "electronic_polarisability_Å3_per_formula_unit": 19.4, "static_permittivity_tensor": [[10.5, 0, 0.3], [0, 8.25, 0], [0.3, 0, 22.9]], "electronic_permittivity_tensor": [[3.87, 0, -0.03], [0, 3.2, 0], [-0.03, 0, 4.12]], "born_charges_e": [{"site": "Rb", "mean": 1.33, "tensor": [[1.29, 0.01, -0.03], [0.01, 1.43, 0.11], [0, -0.12, 1.28]]}, {"site": "W", "mean": 6.52, "tensor": [[7.21, -0.18, -0.07], [-0.34, 4.44, -0.15], [0.01, -0.38, 7.91]]}, {"site": "O1", "mean": -2.84, "tensor": [[-1.35, 0.24, -0.3], [0.2, -1.51, 1.48], [-0.57, 2.38, -5.67]]}, {"site": "O2", "mean": -2.23, "tensor": [[-1.3, -0.11, 0.28], [-0.09, -1.54, 0.24], [0.4, 0.64, -3.84]]}, {"site": "O3", "mean": -1.82, "tensor": [[-1.25, 0.25, -0.12], [0.29, -2.86, 0.59], [-0.2, 0.74, -1.34]]}, {"site": "O4", "mean": -2.38, "tensor": [[-5.27, -0.15, 0.09], [-0.25, -0.7, 0.02], [0.07, -0.04, -1.17]]}], "infrared_active_frequencies_cm-1": [31, 33, 49, 80, 81, 88, 94, 99, 108, 178, 190, 235, 237, 274, 276, 302, 303, 310, 310, 347, 348, 368, 369, 425, 444, 598, 600, 730, 732, 789, 844, 900, 913], "permittivity_that_each_adds": [0.02, 0.05, 0.06, 0.0, 1.1, 0.05, 0.42, 0.85, 0.02, 1.32, 0.0, 0.03, 2.85, 0.08, 0.0, 0.06, 0.0, 1.19, 0.0, 0.12, 0.0, 0.02, 0.14, 0.14, 0.06, 0.04, 0.76, 0.01, 0.57, 0.19, 0.01, 0.02, 0.01], "other_optical_frequencies_cm-1": [72, 74, 77, 83, 91, 97, 103, 106, 138, 138, 188, 192, 237, 243, 266, 273, 309, 311, 336, 337, 383, 385, 504, 507, 700, 702, 738, 742, 891, 905], "highest_polar_longitudinal_frequency_cm-1": 921}, "structure": {"cell": {"a": 3.955, "b": 14.24, "c": 6.049, "beta": 90.43}, "sites": [["Rb", "4e", 0.4874, 0.172, 0.1717], ["W", "4e", 0.0575, 0.5622, 0.7837], ["O", "2a", 0, 0, 0], ["O", "4e", 0.006, 0.5779, 0.0871], ["O", "4e", 0.0054, 0.6794, 0.6948], ["O", "4e", 0.491, 0.0532, 0.7236]], "relaxed_in": "r²SCAN", "starting_structure": "a calculated one from the Materials Project"}, "ground_state": {"method": "r²SCAN", "program": "dft", "energy_above_hull_meV_per_atom": 0, "magnetic_order": "none"}, "notes_on_the_results": {"notes": ["The k-mesh may be coarse for the vibrations. It wasn't refined further, since a small error in their forces would change the static permittivity by under 4%.", "Of the 10.2 that the ions add to the mean permittivity, 2.85 comes from the vibration at 237 cm⁻¹ (kinetic energy 86% O and 13% W), 1.32 from that at 178 cm⁻¹ (94% O) and 1.19 from that at 310 cm⁻¹ (85% O and 14% W). The lowest vibration that adds 0.1 or more is at 81 cm⁻¹ (76% Rb and 16% W), and adds 1.10. The polar vibrations' mean frequency, weighted by what each adds and taken over inverse squares, is 150 cm⁻¹. That leaves out those under 49 cm⁻¹, which together add only 0.06.", "The lowest optical vibration's kinetic energy is 66% W, 18% O and 17% Rb, and the highest one's 96% O.", "The structure's symmetry forbids piezoelectricity.", "The remaining notes are on the crystal's structure and ground state.", "Learned potentials relaxed some other structures of this formula and put them higher, and DFT didn't calculate them, so one may still be lower."]}, "run_times": {"this_property": ["r²SCAN DFPT Γ-point phonons, permittivity and Born charges with their ground state (22 atoms, 24 k-points, further k-points of its own for the field's response): 3.6 min on 4 vCPUs (Intel Xeon 6975P-C)."]}}